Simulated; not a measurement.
{"formula": "V7Ni", "space_group": "I4/mmm", "property": "electric field gradients and quadrupole couplings", "method": {"name": "r²SCAN", "program": "our DFT code", "known_error": "In our tests on 74 crystals, none a known magnet or with a U, 83 quadrupole couplings lay typically 10% from the measured ones, but small ones can be far off, and in four salts with nearly degenerate d orbitals Fe's Mössbauer splittings were mostly 1.6 to 3 times too large."}, "notes": ["The gradients are for atoms at rest. Vzz is the tensor's principal value of largest size. A coupling is the size of eQVzz/h, for the isotope's tabulated quadrupole moment Q (Stone, IAEA, INDC(NDS)-0833, 2021). A site's number counts its element's sites in the structure's order.", "The gradient at Ni is less sure than the known error says. In our repeats of gradients over 0.3 × 10²¹ V/m² that passed our other checks, our DFT code's and VASP's sizes differed by over a quarter at 17 of 48 sites of Ni and 12 of 44 of Ir, against 4% of all others.", "The gradients are those of the magnetic state, whose order, uneven filling of the orbitals or slight distortion can give a site a gradient or an asymmetry that the structure's symmetry forbids. Where it makes a site's atoms differ, the largest is given. An NQR line leaves out the hyperfine field of that order, which would split it."], "caution": "Some of these results are doubtful; see the notes after them.", "structure": {"cell": {"a": 4.164, "c": 11.834}, "sites": [["V", "2a", 0, 0, 0], ["V", "4e", 0, 0, 0.2457], ["V", "8g", 0, 0.5, 0.1255], ["Ni", "2b", 0, 0, 0.5]], "relaxed_in": "r²SCAN", "starting_structure": "a calculated one from the Alexandria database"}, "values": {"sites": {"V1": {"Vzz_1e21_V_per_m2": -5.88, "asymmetry": 0.02, "Vzz_axis": "along c", "isotope": "51V", "quadrupole_coupling_size_MHz": 7.4, "highest_NQR_line_MHz": 1.59}, "V2": {"Vzz_1e21_V_per_m2": 2.36, "asymmetry": 0.01, "Vzz_axis": "along c", "isotope": "51V", "quadrupole_coupling_size_MHz": 2.97, "highest_NQR_line_MHz": 0.636}, "V3": {"Vzz_1e21_V_per_m2": -0.56, "asymmetry": 0.07, "Vzz_axis": "at right angles to c", "isotope": "51V", "quadrupole_coupling_size_MHz": 0.699, "highest_NQR_line_MHz": 0.15}, "Ni": {"Vzz_1e21_V_per_m2": -0.14, "asymmetry": 0.59, "isotope": "61Ni", "quadrupole_coupling_size_MHz": 0.534, "highest_NQR_line_MHz": 0.282}}}, "ground_state": {"method": "r²SCAN", "program": "our DFT code", "energy_above_hull_meV_per_atom": 22, "magnetic_order": "antiferromagnetic", "kind_of_order_is_decided_in_this_method": false}, "notes_on_the_results": {"notes": ["By Löwdin's projections, V1's d orbitals hold 4.12 electrons, and dxy + dx²−y² − (dxz + dyz)/2 − dz² is −0.02, with z along the axis of Vzz; V2's d orbitals hold 4.07 electrons, and dxy + dx²−y² − (dxz + dyz)/2 − dz² is +0.01, with z along the axis of Vzz; V3's d orbitals hold 4.01 electrons, and dxy + dx²−y² − (dxz + dyz)/2 − dz² is −0.12, with z along the axis of Vzz. These counts move charge from anions to cations, so they compare only between sites with like neighbours, and to about 0.03 electron. A positive imbalance makes Vzz more positive, but uneven p orbitals, which aren't counted, often outweigh it.", "At Ni, a coarser mesh of k-points may change the gradient by up to a quarter, or by 0.04 × 10²¹ V/m² where it is small.", "The remaining notes are on the crystal's structure and ground state.", "The magnetic order is undecided, since the lowest states are too close to rank with confidence. Only some starts reach its moments, and DFT often gives such a metal moments that the real one lacks, so this one's may not be real."]}, "run_times": {"this_property": ["Our DFT code, r²SCAN single point with electric field gradients, 2 runs (16 atoms, spin-polarised): 2.0 min (480 k-points) and 5.0 min (972 k-points) on 16 vCPUs (AMD EPYC).", "Our DFT code, r²SCAN single point (16 atoms, 576 k-points, spin-polarised): 3.0 min on 16 vCPUs (AMD EPYC).", "Together these used 2.7 vCPU-hours."]}}